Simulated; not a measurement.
{"formula": "InAlAs2", "space_group": "I-42d", "property": "band gap", "method": {"name": "HSE06, without phonons or spin–orbit coupling, but for the values that name the coupling", "program": "dft", "known_error": "In our tests on 150 semiconductors to which it gave 1 to 4 eV, HSE06 missed the measured gap by 0.3 eV on average, and was up to about 1 eV too narrow in ionic ones."}, "notes": ["In our tests on 16 gaps under 4 eV, HSE06 with the coupling was 0.2 eV narrower than measured on average, and it can be 1 eV narrower in an ionic crystal."], "structure": {"cell": {"a": 5.871, "c": 11.693}, "sites": [["In", "4a", 0, 0, 0], ["Al", "4b", 0, 0, 0.5], ["As", "8d", 0.2761, 0.25, 0.125]], "relaxed_in": "r²SCAN+rVV10", "starting_structure": "a calculated one from the Alexandria database"}, "values": {"band_gap_eV": 1.64, "gap_type": "direct", "valence_top_at": "Γ", "conduction_bottom_at": "Γ", "least_direct_gap_eV": 1.64, "band_gap_with_spin_orbit_eV": 1.55}, "ground_state": {"method": "r²SCAN+rVV10", "program": "dft", "energy_above_hull_meV_per_atom": 0, "band_gap_eV": 1.34, "magnetic_order": "none"}, "notes_on_the_results": {"notes": ["The gap with spin–orbit coupling is HSE06's, less the 0.09 eV that the coupling takes from the gap in r²SCAN on this structure.", "The remaining notes are on the crystal's structure and ground state.", "An estimate puts this formula's other structure higher. It rests on a stored DFT result in the DFT code's r²SCAN, shifted by a fit to the scale of the DFT code's r²SCAN+rVV10. Only the shift depends on a structure that a learned potential relaxed."]}, "run_times": {"this_property": ["HSE06 single point with band energies (8 atoms, 75 k-points, bands at 3 k-points): 32 s on 16 vCPUs (AMD EPYC).", "r²SCAN single point, 2 runs (8 atoms): 5 s (75 k-points) and 7 s (200 k-points) on 4 vCPUs (AMD EPYC).", "r²SCAN single point with band energies, 2 runs (8 atoms, 75 k-points): 6 s (bands at 13 k-points) and 12 s (bands at 49 k-points) on 4 vCPUs (AMD EPYC).", "r²SCAN+SOC single point with band energies (8 atoms, 75 k-points, with a search for the band edges): 32 s on 16 vCPUs (AMD EPYC).", "Together these used 19 vCPU-minutes.", "Of these, the runs added for a study of the band edges with spin–orbit coupling used 11 vCPU-minutes."]}}